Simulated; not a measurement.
{"formula": "BaIr2Ga9", "space_group": "P6/mmm", "property": "optical response and colour of a metal", "method": {"name": "r²SCAN", "program": "dft", "known_error": "In our tests on 21 metals, its reflectance near 633 nm missed the measured one by 4 percentage points in the median, but by 19 to 28 in copper, TiN and AuAl₂, and in an earlier test by 38 in VN."}, "notes": ["The spectrum is that of independent particles, without local fields or spin–orbit coupling. The free electrons' damping isn't calculated, but taken as 0.1 eV. The transitions between bands are smeared by 0.1 eV, and their lifetimes, which would smooth peaks and dips, are left out.", "A reflectance is a flat surface's at normal incidence, and the colour is that of its mirror reflection in daylight. They and ε are means over polarisations. The film is free-standing and has that mean ε, and the sunlight is AM1.5G. The sphere is far smaller than the wavelength, and a value for a range is a mean over photon energy.", "The lowest plasmon is taken as the first energy at which ε₁ rises through zero with an ε₂ under 2, or under 5 if that zero is sharp. The strongest peak of energy loss can lie far higher. Over 8 eV ε₁ often grazes zero, so the plasmon can be many eV wide, and another zero could have counted. Its energy hasn't been tested against measurement."], "structure": {"cell": {"a": 8.126, "c": 4.03}, "sites": [["Ba", "1a", 0, 0, 0], ["Ir", "2c", "1/3", "2/3", 0], ["Ga", "3f", 0.5, 0, 0], ["Ga", "6m", 0.2064, 0.4128, 0.5]], "relaxed_in": "r²SCAN", "starting_structure": "a calculated one from the Alexandria database"}, "values": {"unscreened_plasma_energy_of_free_electrons_eV": 3.14, "least_unscreened_plasma_energy_over_polarisations_eV": 2.93, "polarisation_of_plasmon_and_onset": "along c", "lowest_plasmon_eV": 13.83, "interband_onset_eV": null, "reflectance_percent": {"450 nm": 58, "550 nm": 59, "633 nm": 61, "650 nm": 61}, "permittivity_at_633_nm": {"ε1": 8.6, "ε2": 41}, "interband_ε2": {"0.5 eV": 11, "0.75 eV": 9.1, "1 eV": 14, "1.25 eV": 22, "1.5 eV": 27, "2 eV": 40, "3 eV": 18, "5 eV": 7.9}, "colour_CIELAB": {"L*": 82, "a*": 0, "b*": 1, "C*": 1}, "sunlight_absorbed_by_an_opaque_piece_percent": 44, "daylight_through_a_10_nm_film_percent": 13, "width_of_hyperbolic_range_eV": 0.0, "absorption_of_a_small_sphere_in_water_um2_per_um3": {"400 to 700 nm": 10, "700 to 1350 nm": 2.4}, "mean_interband_ε2_from_800_to_2500_nm": 16}, "ground_state": {"method": "r²SCAN", "program": "dft", "energy_above_hull_meV_per_atom": 13, "magnetic_order": "none"}, "notes_on_the_results": {"notes": ["The free electrons' plasma energy is 3.14 eV (2.9 across c and 3.5 along c). The plasmon is given for light polarised along c, where the crystal conducts best. That polarisation's ε₁ first rises through zero at 0.65 eV, but with an ε₂ of 6.6 that is too damped to count as a plasmon. The lowest zero that is sharp, or has little loss, is the plasmon at 13.83 eV.", "Up to 8 eV, the mean ε₂ of the transitions between bands has a local peak of 42 at 1.9 eV. For light polarised along c, the ε₂ of the transitions between bands is already over 1 at 0.3 eV, the lowest energy that is looked at, so no onset is given. A clear window, in which it stays under 1 just above the plasmon, is looked for only where the plasmon lies under 5 eV.", "At 633 nm, by axis, ε is 9.8 + 51i across c and 6.1 + 23i along c. Depending on the polarisation, it reflects 65% across c and 53% along c, a contrast of 13 points by the unrounded values.", "The absorption of a small sphere of it in water has no strong, clear peak between 0.5 and 5 eV, but rises to 69 μm² per μm³ by 5 eV. The sphere's plasmon needs ε₁ near −3.5 and a small ε₂.", "From 2.07 eV to 3.03 eV, ε₁ is negative for one polarisation and positive for another, and that is the widest of several such stretches. But to count as hyperbolic it has to be larger in size than ε₂ in both, and no such range is 0.05 eV wide. Within that stretch it comes nearest at 2.60 eV, where ε is −9.5 + 24i across c and 7.8 + 19i along c."]}, "run_times": {"this_property": ["r²SCAN single point with independent-particle optics (12 atoms, 297 k-points, 163 bands, k·p interpolation between the k-points): 1.7 min on 4 vCPUs (AMD EPYC)."]}}